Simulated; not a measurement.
{"formula": "NiBSe3", "space_group": "C2/m", "property": "Bader charges", "method": {"name": "r²SCAN+rVV10, with Bader's analysis of the density", "program": "our DFT code", "known_error": "In our tests on over 100 crystals, our DFT code's and VASP's mean charges of an element differed by 0.01 e in the median, and by about 0.3 e at most, in perchlorates, where our DFT code's match a calculation with all the electrons."}, "notes": ["A Bader charge is not an oxidation state: in a salt it's usually smaller, and in an alloy it also counts how the atoms share the space.", "Our own script averages the atoms' charges, and gives any maximum of the density on a bond between two like atoms of a non-metal or metalloid to those atoms."], "caution": "The crystal's structure or ground state is in some doubt; see the notes after the results.", "values": {"mean_charges_e": {"Ni": 0.52, "B": 0.62, "Se": -0.38}, "mean_basin_volumes_Å3": {"Ni": 10.2, "B": 6.6, "Se": 24.4}}, "structure": {"cell": {"a": 5.802, "b": 10.04, "c": 6.479, "beta": 107.37}, "sites": [["Ni", "4g", 0, 0.1666, 0], ["B", "4i", 0.4543, 0, 0.8637], ["Se", "4i", 0.2383, 0, 0.2329], ["Se", "8j", 0.2473, 0.3298, 0.2311]], "relaxed_in": "r²SCAN+rVV10", "starting_structure": "a calculated one, made by putting other elements into a structure from the Materials Project or the Crystallography Open Database and relaxing it with the learned potential PET-OMat"}, "ground_state": {"method": "r²SCAN+rVV10", "program": "our DFT code", "energy_above_hull_meV_per_atom": 27, "magnetic_order": "none"}, "notes_on_the_results": {"notes": ["The remaining notes are on the crystal's structure and ground state.", "In r²SCAN+rVV10, a gap as narrow as this crystal's is often half the real one, or less."]}, "run_times": {"this_property": ["Our DFT code, r²SCAN+rVV10 single point with Bader charges (10 atoms, 245 k-points): 11 s on 16 vCPUs (AMD EPYC)."]}}